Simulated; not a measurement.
{"formula": "Eu2BN2I", "space_group": "P2_1/m", "property": "Mössbauer parameters", "of": {"nucleus": "151Eu"}, "method": {"name": "r²SCAN", "program": "dft", "known_error": "In our tests its isomer shifts missed 26 measured ones by 1.3 mm/s on average, of a range of 14."}, "notes": ["The parameters are for atoms at rest. Velocities are for the γ ray of 21.54 keV. The coupling is eQVzz, for the ground level's tabulated quadrupole moment Q of +903 mb (Stone, IAEA, INDC(NDS)-0833, 2021). A site's number counts its element's sites in the structure's order.", "The isomer shift is against EuF₃, from the density at the nucleus by a straight line that is fitted to the measured shifts of 26 sites. It spreads the shifts of Eu(II) about half as widely again as they are measured. For Eu(III) it has held only in oxides and a fluoride. Beside Cl and Br, r²SCAN left that ion partly divalent, and its shift 4 mm/s too low. We haven't compared this nucleus's calculated couplings with measured ones.", "Spin–orbit coupling is left out, which can move the gradients at and beside Eu and I. In our tests it moved some heavy elements' by next to nothing, and Bi's in Bi₂Se₃ by over half.", "The gradients are those of the magnetic state, whose order, uneven filling of the orbitals or slight distortion can give a site a gradient or an asymmetry that the structure's symmetry forbids.", "Where the asymmetry is near 1, the signs and Vzz's axis say little.", "The remaining notes are on the crystal's structure and ground state.", "r²SCAN can make the volume of a compound of divalent Eu 5% too small.", "r²SCAN puts europium's filled 4f states too high, so the real gap may be much wider than r²SCAN's.", "The ground state's two gaps alone don't show whether spin–orbit coupling has inverted the bands.", "With spin–orbit coupling a gap in r²SCAN is usually too narrow, unless the bands are inverted, so it needn't be nearer the real one than the gap without.", "r²SCAN can choose the wrong magnetic order, or give one to a crystal that really has none."], "values": {"sites": {"Eu1": {"isomer_shift_mm_per_s": -11.1, "quadrupole_coupling_mm_per_s": 17.3, "Vzz_1e21_V_per_m2": 13.8, "asymmetry": 0.87, "Vzz_axis": "at 60° to its shortest bond (to N)"}, "Eu2": {"isomer_shift_mm_per_s": -11.2, "quadrupole_coupling_mm_per_s": 17.45, "Vzz_1e21_V_per_m2": 13.9, "asymmetry": 0.75, "Vzz_axis": "along a"}, "Eu3": {"isomer_shift_mm_per_s": -11.3, "quadrupole_coupling_mm_per_s": 14.82, "Vzz_1e21_V_per_m2": 11.8, "asymmetry": 0.98}, "Eu4": {"isomer_shift_mm_per_s": -11.1, "quadrupole_coupling_mm_per_s": 22.72, "Vzz_1e21_V_per_m2": 18.1, "asymmetry": 0.44, "Vzz_axis": "at 69° to its shortest bond (to N)"}}, "mean_isomer_shift_mm_per_s": -11.2}, "structure": {"cell": {"a": 10.22, "b": 4.117, "c": 13.045, "beta": 91.71}, "sites": [["Eu", "2e", 0.0782, 0.25, 0.4029], ["Eu", "2e", 0.1953, 0.25, 0.8858], ["Eu", "2e", 0.6015, 0.25, 0.3258], ["Eu", "2e", 0.6551, 0.25, 0.8659], ["B", "2e", 0.1619, 0.25, 0.648], ["B", "2e", 0.5801, 0.25, 0.102], ["N", "2e", 0.0524, 0.25, 0.5892], ["N", "2e", 0.2712, 0.25, 0.7081], ["N", "2e", 0.4743, 0.25, 0.1604], ["N", "2e", 0.6927, 0.25, 0.0516], ["I", "2e", 0.076, 0.25, 0.1417], ["I", "2e", 0.6527, 0.25, 0.5951]], "relaxed_in": "r²SCAN", "starting_structure": "a calculated one from the Materials Project"}, "ground_state": {"method": "r²SCAN", "program": "dft", "energy_above_hull_meV_per_atom": 0, "magnetic_order": "ferromagnetic"}, "notes_on_the_results": {"notes": ["At Eu3 the asymmetry is so near 1 that the quadrupole coupling and Vzz have no sign.", "No hyperfine field is given, since in our tests at Eu and Gd its contact part was 3 to 8 times the whole measured field."]}, "run_times": {"this_property": ["r²SCAN single point with electric field gradients (24 atoms, 80 k-points, spin-polarised): 88 s on 16 vCPUs (AMD EPYC)."]}}